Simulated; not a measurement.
{"formula": "BaIrSi", "space_group": "P4/nmm", "property": "plasma frequency and Fermi velocity", "method": {"name": "r²SCAN+rVV10", "program": "The DFT code and BoltzTraP2 26.3.1", "known_error": "In our tests on 28 metals, its plasma frequencies missed the measured ones by 13% in the median and were mostly too high, most of all in the magnets Fe and FeSn, at 1.7 and 2.6 times the measured."}, "notes": ["BoltzTraP2 interpolated the bands from 84 irreducible k-points. The sums over the Fermi surface are at 300 K, without spin–orbit coupling. The plasma frequency is Drude's, unscreened. All electrons are taken to have one mean free path λ, which isn't calculated. Correlations that make electrons heavier are left out.", "These are the figures of the magnetic order that is given, and can change much with that order."], "caution": "The crystal's structure or ground state is in some doubt; see the notes after the results.", "values": {"plasma_frequency_eV": 2.3, "rms_fermi_velocity_1e5_m_per_s": 3.53, "resistivity_times_mean_free_path_1e-16_ohm_m2": 35.0, "lowest_plasma_frequency_eV": 1.5, "highest_plasma_frequency_eV": 2.6, "resistivity_times_mean_free_path_along_best_axis_1e-16_ohm_m2": 28.1, "resistivity_times_mean_free_path_along_worst_axis_1e-16_ohm_m2": 69.0}, "structure": {"origin_choice": 2, "cell": {"a": 4.112, "c": 9.768}, "sites": [["Ba", "2c", 0.25, 0.25, 0.2941], ["Ir", "2a", 0.75, 0.25, 0], ["Si", "2c", 0.25, 0.25, 0.8764]], "relaxed_in": "r²SCAN+rVV10", "starting_structure": "a calculated one from the Open Quantum Materials Database"}, "ground_state": {"method": "r²SCAN+rVV10", "program": "dft", "energy_above_hull_meV_per_atom": 0, "magnetic_order": "antiferromagnetic"}, "notes_on_the_results": {"notes": ["The plasma frequency is 2.60 eV in the ab plane and 1.50 along c, with a root mean square of 2.30. On their own k-mesh, these sums have 0.44 states per eV and atom at the Fermi level.", "The resistivity times λ is 28.1 × 10⁻¹⁶ Ω m² in the ab plane and 69.0 along c, with a harmonic mean of 35.0.", "The remaining notes are on the crystal's structure and ground state.", "Each spin is spread over several atoms or lies between them. The spin density's absolute value adds up to 0.36 μB per formula unit, and the moments within atomic spheres, without their signs, to 0.05. The state that counts as parallel spins has a net moment of 0.35 μB per formula unit. DFT often gives a metal weak moments that the real one lacks, so this one's may not be real.", "A further run with spin–orbit coupling ended with markedly other moments than the ground state's, which may or may not be the coupling's doing."]}, "run_times": {"this_property": ["r²SCAN+rVV10 single point with band energies, 2 runs (12 atoms, 288 k-points, spin-polarised): 88 s (bands at 84 k-points) and 1.7 min (bands at 40 k-points) on 4 vCPUs (Intel Xeon).", "r²SCAN+rVV10 single point with band energies (12 atoms, 288 k-points, bands at 320 k-points, spin-polarised): 1.8 min on 16 vCPUs (Intel Xeon).", "BoltzTraP2, band interpolation and Boltzmann transport, 2 runs (12 atoms): 3 s (14 bands, 40 irreducible k-points) and 4 s (16 bands, 84 irreducible k-points) on 4 vCPUs (AMD EPYC).", "Together these used 42 vCPU-minutes."]}}